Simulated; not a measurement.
{"formula": "CeMg2", "space_group": "Fd-3m", "property": "altermagnetism and spin splitting", "method": {"name": "r²SCAN", "program": "dft", "known_error": "Its classing of a given order agreed with a second analysis for all 137 antiferromagnets in our tests, so it is as sure as the calculated order and structure."}, "notes": ["These values belong to the calculated collinear order, which may well not be the real one, and another order would have others.", "In the calculated order, spins are opposed in half of the Ce–Ce pairs at 3.78 Å. The real crystal's pattern can be another.", "The remaining notes are on the crystal's structure and ground state.", "r²SCAN leaves the 4f electron of trivalent Ce at the Fermi level, which can make an insulator a metal. A partly filled 4f shell has several states in r²SCAN, and a calculation can end in one that is up to 0.1 eV per atom above the lowest.", "r²SCAN can give a metal moments that are too large, or that the real one lacks, and can choose the wrong order."], "caution": "The crystal's structure or ground state is in some doubt; see the notes after the results.", "values": {"is_altermagnet": false, "largest_spin_moment_within_a_sphere_μB": 1.18}, "structure": {"origin_choice": 2, "cell": {"a": 8.722}, "sites": [["Ce", "8a", 0.125, 0.125, 0.125], ["Mg", "16d", 0.5, 0.5, 0.5]], "relaxed_in": "r²SCAN", "starting_structure": "a calculated one from the Materials Project"}, "ground_state": {"method": "r²SCAN", "program": "dft", "energy_above_hull_meV_per_atom": 20, "magnetic_order": "antiferromagnetic", "kind_of_order_is_decided_in_this_method": false}, "notes_on_the_results": {"notes": ["It isn't an altermagnet, since a translation takes one spin's atoms to the other's, which makes the two spins' bands the same at every k-point. None of the orders that were searched is one.", "The remaining notes are on the crystal's structure and ground state.", "The magnetic order is undecided, since the states that were compared may fill their orbitals differently.", "In its magnetic order, a distortion strains the crystal by up to 0.3% and shifts atoms by up to 0.01 Å, which is averaged out in the structure that is given."]}}